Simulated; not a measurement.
{"formula": "Y1.5La1.5Ru", "space_group": "Pnma", "property": "random alloy", "of": {"alloy": "(Y1-xLax)3Ru", "x": 0.5}, "method": {"name": "r²SCAN on a special quasirandom cell of 64 atoms, at 0 K and without the entropy of mixing", "program": "The DFT code, and icet 4.0 for the arrangement", "known_error": "We have no test on such alloys, and in our tests on eight alloys of two metals, the mixing energy missed the measured or fitted one by 17 meV per atom on average, and by 48 in Cu–Au."}, "notes": ["Neither end member was found to have moments, and the cell was calculated without spin.", "The distances are means over each shared site's 2 nearest atoms in the structure that is given, and leave out any bond that the cell has formed since.", "Y is spread evenly over 2 kinds of site, though real atoms may prefer one."], "caution": "Some of these results are doubtful; see the notes after them.", "structure": {"cell": {"a": 7.304, "b": 9.806, "c": 6.52}, "sites": [[{"Y": 0.5, "La": 0.5}, "4c", 0.0536, 0.25, 0.1437], [{"Y": 0.5, "La": 0.5}, "8d", 0.1732, 0.0701, 0.6739], ["Ru", "4c", 0.3836, 0.25, 0.962]], "relaxed_in": "r²SCAN", "starting_structure": "one between the relaxed Y3Ru and La3Ru, both begun in the structure of Y3Ru, which is a calculated one from the Materials Project"}, "values": {"mixing_energy_meV_per_atom": 14.3, "interaction_parameter_eV_per_shared_site": 0.076, "formation_energy_eV_per_atom": -0.256, "density_g_per_cm3": 6.3, "volume_Å3_per_atom": 29.17, "volume_above_vegards_law_percent": 0.7, "mean_lengths_of_the_given_structures_bonds_Å": {"Y–Ru": 2.91, "La–Ru": 2.88}}, "ground_state": {"method": "r²SCAN", "program": "dft", "energy_above_hull_meV_per_atom": 32}, "notes_on_the_results": {"notes": ["The cell didn't keep the structure that is given, since the atoms of one kind of site moved 0.26 Å together, so its values are those of a distorted form.", "By a learned potential, La3Ru would distort in this structure and gain 3 meV per atom. Its energy and volume leave that out, while the alloy's cell was free to distort, so the mixing energy may be too low, and the departure from Vegard's law may be the distortion's.", "Among measured and predicted phases the hull is of Y5Ru2 (C2/c), La4Ru (I4_1/amd) and La2Ru (Pnma), and lies 18 meV per atom below the end members in this structure, from which the mixing energy is taken.", "The mixing energy takes the end members on the cell's own k-points, and would be 14.2 meV per atom with them on their usual meshes. In our tests on small cells of metals, the k-points left errors of up to 4 meV per atom in the mixing energy.", "The structure is the supercell's average, in Y3Ru's symmetry, and the atoms lie up to 0.47 Å from its sites. A learned potential took the relaxation's first steps, and DFT finished it.", "The formation energy is relative to hcp Y (ferromagnetic in r²SCAN, unlike the real metal; the moments lower that metal by about 40 meV per Y atom), double hcp La and hcp Ru."]}, "run_times": {"this_property": ["r²SCAN single point, 2 runs (16 atoms): 19 s (72 k-points, light settings) and 33 s (24 k-points, spin-polarised) on 4 vCPUs (AMD EPYC).", "r²SCAN single point, 3 runs (16 atoms): from 12 s to 13 s (both of those: 72 k-points, spin-polarised, light settings) on 16 vCPUs (AMD EPYC), summing to 38 s.", "r²SCAN relaxation (16 atoms, 96 k-points, 5 steps): 16 s on 16 vCPUs (AMD EPYC).", "r²SCAN single point with band energies (16 atoms, 120 k-points, bands at 126 k-points): 25 s on 16 vCPUs (AMD EPYC).", "The learned potential PET-MAD, first guess at the structure, which DFT may not use (16 atoms): 10 s on 4 vCPUs (Intel Xeon).", "r²SCAN single point, 4 runs (16 atoms): from 21 s (72 k-points, light settings) to 95 s (24 k-points, spin-polarised) on 4 vCPUs (AMD EPYC), summing to 3.5 min.", "r²SCAN single point, 32 runs: from 18 s (16 atoms, 192 k-points) to 4.0 min (64 atoms, 48 k-points) on 16 vCPUs (AMD EPYC), summing to 28 min.", "r²SCAN relaxation, 6 runs: from 31 s (16 atoms, 90 k-points, 8 steps) to 2.6 min (64 atoms, 3×3×3 k-mesh, 2 steps) on 16 vCPUs (AMD EPYC), summing to 7.4 min.", "r²SCAN single point with band energies (16 atoms, 96 k-points, bands at 114 k-points): 48 s on 16 vCPUs (AMD EPYC).", "The learned potential PET-MAD, relaxations of the shaken end members, with the choice of their supercell (64 atoms): 48 s on 4 vCPUs (Intel Xeon).", "icet and the learned potential PET-MAD, search for a special quasirandom structure, and its relaxation to start DFT from (64 atoms): 43 s on 4 vCPUs (Intel Xeon).", "r²SCAN relaxation, unconverged (64 atoms, 3×3×3 k-mesh, 7 steps): 11 min on 16 vCPUs (AMD EPYC).", "Together these used 13 vCPU-hours.", "Its runs, timed or not, include those on its pure end members."]}}